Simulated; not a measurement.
{"formula": "Zn2In2S5", "space_group": "R3m", "property": "relaxed structure and ground state", "method": {"name": "r²SCANh", "program": "dft", "in_general": "The crystal is relaxed with density functional theory in a plane-wave PAW code, using r²SCANh, a hybrid of r²SCAN with a tenth of exact exchange, with spin. DFT starts from a learned potential's guess (PET-MAD or PET-OMat) where that lies near the starting structure, and from the starting structure too where the guess goes far. A few collinear magnetic orders are tried wherever a moment survives, and the relaxation keeps the starting symmetry unless such an order lowers it. All this is at 0 K, for perfectly ordered crystals, without zero-point energy, spin–orbit coupling, a Hubbard U or long-range dispersion forces. Here r²SCAN relaxes each crystal first and searches its magnetic orders. r²SCANh then relaxes it again on a coarser k-mesh, and its energy is corrected to the usual mesh by the change that r²SCAN shows between the two. That leaves an error of about 2 meV per atom in an insulator, and up to 20 in a metal. Where both functionals give a crystal no moments and a gap of over 0.15 eV, and r²SCAN shows that the coarser mesh displaces its structure, that is corrected in the same way."}, "structure": {"cell": {"a": 3.88, "c": 45.679}, "sites": [["Zn", "3a", 0, 0, 0], ["Zn", "3a", 0, 0, 0.1693], ["In", "3a", 0, 0, 0.4068], ["In", "3a", 0, 0, 0.5853], ["S", "3a", 0, 0, 0.0953], ["S", "3a", 0, 0, 0.2241], ["S", "3a", 0, 0, 0.3524], ["S", "3a", 0, 0, 0.4892], ["S", "3a", 0, 0, 0.9512]], "relaxed_in": "r²SCANh", "starting_structure": "a calculated one from the Materials Project", "before_relaxation": {"space_group": "R3m", "cell": {"a": 3.922, "c": 46.897}, "sites": [["Zn", "3a", 0, 0, 0], ["Zn", "3a", 0, 0, 0.1711], ["In", "3a", 0, 0, 0.4051], ["In", "3a", 0, 0, 0.5868], ["S", "3a", 0, 0, 0.094], ["S", "3a", 0, 0, 0.2259], ["S", "3a", 0, 0, 0.3517], ["S", "3a", 0, 0, 0.4911], ["S", "3a", 0, 0, 0.9521]]}}, "values": {"volume_Å3_per_atom": 22.06, "density_g_per_cm3": 4.36, "formation_energy_eV_per_atom": -0.815, "band_gap_eV": 0.81, "least_direct_gap_eV": 0.81, "magnetic_order": "none"}, "notes_on_the_results": {"notes": ["Relaxed Zn₂In₂S₅: space group R3m, 9 atoms in the primitive cell, 22.06 Å³ per atom, 4.36 g/cm³", "Neighbours: Zn1 and Zn2 have 4 S at 2.23 to 2.50 Å [ZnS₄ tetrahedron, angles 105 to 113°]. In1 has 4 S (3 at 2.45 and 1 at 2.49 Å) [InS₄ tetrahedron, angles 105 to 114°]. In2 has 6 S (3 at 2.58 and 3 at 2.69 Å) [InS₆ octahedron, angles 85 to 98°]. S1 has 3 In at 2.45 Å. S2 has 1 Zn at 2.50 Å and 3 In at 2.58 Å. S3 has 3 Zn at 2.40 Å and 1 In at 2.49 Å. S4 has 3 Zn at 2.32 Å. S5 has 1 Zn at 2.23 Å and 3 In at 2.69 Å. The shortest Zn–Zn distance is 3.88 Å and In–In 3.88 Å.", "The strongest bonds, judged by their lengths, form layers, and the shortest contact between those is Zn–S at 3.38 Å.", "Formation energy: −0.815 eV per atom, from hcp Zn (space group P6_3/mmc), tetragonal In (space group I4/mmm) and orthorhombic S₈ (space group Fddd).", "Magnetism: no moments.", "r²SCAN had relaxed the crystal to 22.13 Å³ per atom.", "Band gap (r²SCANh): 0.81 eV, direct, at Γ. The valence bands are as high at the zone-boundary point k = (0, 0, 1.5), to within 0.01 eV. On this structure r²SCAN's gap is 0.31 eV, and direct. Here k is in the reciprocal axes of the conventional cell."]}, "run_times": {"this_calculation": ["r²SCAN single point, 6 runs (9 atoms): from 4 s (100 k-points, light settings) to 7 s (200 k-points) on 4 vCPUs (AMD EPYC), summing to 36 s.", "r²SCAN relaxation (9 atoms, 121 k-points, 7 steps): 12 s on 4 vCPUs (AMD EPYC).", "r²SCAN relaxation (9 atoms, 200 k-points, 2 steps): 8 s on 16 vCPUs (AMD EPYC).", "r²SCANh relaxation (9 atoms, 49 k-points, 7 steps): 39 s on 16 vCPUs (AMD EPYC).", "r²SCAN single point with band energies, 2 runs (9 atoms, 128 k-points): 7 s (bands at 13 k-points) and 14 s (bands at 88 k-points) on 4 vCPUs (AMD EPYC).", "r²SCANh single point (9 atoms, 100 k-points): 16 s on 16 vCPUs (AMD EPYC).", "r²SCANh single point with band energies (9 atoms, 100 k-points, bands at 1 k-point): 26 s on 16 vCPUs (AMD EPYC).", "Together these used 28 vCPU-minutes."]}}